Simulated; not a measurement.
{"formula": "V2GeC", "space_group": "P6_3/mmc", "property": "the elastic constants, and the bulk, shear and Young's moduli, in a hybrid", "method": {"name": "small strains in a hybrid, starting from the crystal as relaxed in PBE0", "program": "dft", "run_in": "PBE0", "as_run": ["The DFT code strained the relaxed crystal in PBE0. Its stresses are corrected for a coarse k-mesh by runs of r²SCAN. r²SCAN has next to no gap there, so that correction is rough. With unscreened exchange a metal's shear constants may be further off."], "in_general": "The crystal is strained slightly along each independent direction, in the hybrid that relaxed it and its own magnetic order. Each cell's atoms are relaxed on a coarse k-mesh, and r²SCAN's change of stress on a fine one corrects for that, except in a magnetic or correlated insulator, or where a strain nearly closes r²SCAN's gap. The moduli are Hill's means at 0 K. The DFT code relaxes the crystal and each strained cell's atoms, and gives the stresses. Our own scripts combine them and fit the constants.", "caveats": ["Those differ slightly, which adds to the error of any difference between the runs, and can by itself fail a check."]}, "caution": "Some of these results are doubtful; see the notes after them.", "structure": {"cell": {"a": 2.985, "c": 11.86}, "sites": [["V", "4f", "1/3", "2/3", 0.5891], ["Ge", "2c", "1/3", "2/3", 0.25], ["C", "2a", 0, 0, 0]], "relaxed_in": "PBE0", "starting_structure": "a calculated one from the Materials Project"}, "values": {"bulk_modulus_in_GPa": 218, "shear_modulus_in_GPa": 124, "Young's_modulus_in_GPa": 314}, "notes_on_the_results": {"notes": ["The DFT code strained the relaxed crystal in PBE0. Its stresses are corrected for a coarse k-mesh by runs of r²SCAN. r²SCAN has next to no gap there, so that correction is rough. With unscreened exchange a metal's shear constants may be further off.", "Elastic constants in GPa (atoms relaxed under strains of about 2%, x along a and y in the plane of a and b): C₁₁ = 333, C₁₂ = 157, C₁₃ = 155, C₃₃ = 367, C₄₄ = 193.", "A polycrystal, by Hill's mean: bulk modulus 218 GPa, shear modulus 124 GPa, Young's modulus 314 GPa, Poisson's ratio 0.26.", "With 300 k-points on the coarse mesh in place of 243, the bulk and shear moduli are 218 and 123 GPa, and single strains' stiffnesses move by up to 4%.", "Held at the hybrid's lattice and not its own, and with its atoms relaxed, r²SCAN gives a bulk modulus of 224 GPa and a shear modulus of 118 GPa."], "on_the_method": {"caveats": ["With 300 k-points on the coarse mesh in place of 243, the bulk and shear moduli are 218 and 123 GPa, and single strains' stiffnesses move by up to 4%."]}}, "run_times": {"this_calculation": ["r²SCAN relaxation in a fixed cell for the elastic constants, 5 runs (8 atoms, 3,174 k-points): from 13 s (3 steps) to 2.4 min (4 steps) on 16 vCPUs, summing to 6.2 min.", "PBE0 relaxation in a fixed cell for the elastic constants, 4 runs (8 atoms, 243 k-points): from 69 s (4 steps) to 3.8 min (5 steps) on 16 vCPUs (AMD EPYC), summing to 10 min.", "r²SCAN single point for the elastic constants, 8 runs (8 atoms): from 3 s to 15 s (both of those: 243 k-points) on 4 vCPUs (AMD EPYC), summing to 66 s.", "r²SCAN single point for the elastic constants, 2 runs (8 atoms, 3,174 k-points): 12 to 25 s each on 4 vCPUs (AMD EPYC).", "r²SCAN single point for the elastic constants, 2 runs (8 atoms, 3,174 k-points): 14 to 22 s each on 16 vCPUs (AMD EPYC).", "PBE0 single point for the elastic constants, 4 runs (8 atoms, 300 k-points): 40 s to 2.1 min each on 16 vCPUs, summing to 6.6 min.", "Together these used 6.3 vCPU-hours."]}}